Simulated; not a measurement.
{"formula": "GaAlO3", "space_group": "R32", "property": "surface energy and band edges", "of": {"face": "(1 0 -1 1)", "terminations": ["O, with Al at 0.32 Å beneath it as cut", "O, with Ga at 0.41 Å, O at 0.83 Å and Ga at 1.25 Å beneath it as cut"]}, "method": {"name": "r²SCAN on a slab, with HSE06 for the band edges that are marked so", "program": "dft", "known_error": "In our tests on ten faces, ionisation energies were on average 0.4 eV off in HSE06 and 0.8 in r²SCAN, and up to 1.1 and 1.7 too low (MgO), and seven faces' affinities 0.3 and 0.4 eV off on average, and up to 0.9 and 1.2; the surface energy is untested."}, "notes": ["The band edges are the crystal's own, and leave out the face's states in the gap, which either side may hold.", "The cut breaks 13.3 Al–O (1.87 to 1.98 Å) and 13.3 Ga–O (1.91 to 2.07 Å) bonds per nm², for the two new faces together.", "The slab's two sides differ, so its energy and stress are their means, and any pair of numbers is in the order of the terminations.", "The slab is bare and stoichiometric. A learned potential (PET-OMat) chose its cut and starting positions, from which r²SCAN relaxed it, with its middle held. A reconstruction may have been missed.", "The remaining notes are on the crystal's structure and ground state.", "The gap in r²SCAN is typically 20 to 30% too narrow, by our tests."], "values": {"mean_surface_energy_J_per_m2": 1.98, "ionisation_energy_eV": [8.42, 8.41], "electron_affinity_eV": [3.46, 3.46], "ionisation_energy_hse06_eV": [9.18, 9.16], "electron_affinity_hse06_eV": [3.16, 3.13], "filled_surface_states_above_valence_top_eV": 1.02, "empty_surface_states_below_conduction_bottom_eV": 0.63, "mean_tensile_surface_stress_averaged_over_directions_N_per_m": 0.5, "outer_atoms_move_out_from_slab_middle_A": [{"O": 0.07}, {"O": 0.18}]}, "structure": {"cell": {"a": 4.876, "c": 13.212}, "sites": [["Ga", "6c", 0, 0, 0.1043], ["Al", "6c", 0, 0, 0.3971], ["O", "9d", 0.3165, 0, 0], ["O", "9e", 0.7055, 0, 0.5]], "relaxed_in": "r²SCAN", "starting_structure": "an ordered model of a disordered alloy, made by putting other elements into a structure from the Materials Project or the Crystallography Open Database and relaxing it with the learned potential PET-OMat", "slab": {"atoms": 50, "thickness_A": 20.1, "surface_cell": {"a": 4.88, "b": 5.23, "gamma": 117.8}}}, "ground_state": {"method": "r²SCAN", "program": "dft", "energy_above_hull_meV_per_atom": 20, "magnetic_order": "none"}, "run_times": {"this_property": ["The learned potential PET-OMat, first guess at the structure, which DFT may not use (10 atoms): 9 s on 4 vCPUs (Intel Xeon).", "The learned potential PET-OMat, screening and relaxations of candidate slabs, 3 runs (at most 128 atoms): from 59 s (1 face) to 11 min (13 faces) on 16 vCPUs (AMD EPYC), summing to 14 min.", "r²SCAN single point, 6 runs (cell with vacuum): from 11 s (50 atoms, 25 k-points) to 24 s (50 atoms, 20 k-points) on 16 vCPUs, summing to 95 s.", "r²SCAN single point, 8 runs: from 6 s (10 atoms, 150 k-points) to 25 s (30 atoms, 20 k-points, cell with vacuum) on 4 vCPUs, summing to 1.9 min.", "r²SCAN relaxation in a fixed cell, 6 runs (16 k-points, cell with vacuum): from 8 s (30 atoms, 6 steps) to 25 s (50 atoms, 6 steps) on 16 vCPUs (AMD EPYC), summing to 1.7 min.", "r²SCAN single point with band energies, 3 runs (50 atoms, cell with vacuum): from 21 s (25 k-points, bands at 14 k-points) to 52 s (20 k-points, bands at 38 k-points) on 16 vCPUs, summing to 1.9 min.", "r²SCAN single point with band energies, 2 runs (10 atoms, bands at 1 k-point): 6 s (4×4×4 k-mesh) and 6 s (108 k-points) on 4 vCPUs (AMD EPYC).", "HSE06 single point with band energies (10 atoms, 4×4×4 k-mesh, bands at 3 k-points): 12 s on 16 vCPUs (Intel Xeon).", "HSE06 single point, 3 runs (30 atoms, 9 k-points, cell with vacuum): 45 s to 2.3 min each on 16 vCPUs, summing to 4.2 min.", "Together these used 6.3 vCPU-hours.", "These runs were for 3 cuts of its faces together."]}}